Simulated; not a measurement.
{"formula": "ZnNiMnF6", "space_group": "P-31c", "property": "phonon spectrum", "method": {"name": "harmonic phonons by finite displacements in r²SCAN+U", "program": "The DFT code for the forces and phonopy 4.13 for the interpolation, with our own scripts for the force constants and sums", "known_error": "In our tests of r²SCAN on magnetic insulators, mostly with a U, the highest optical frequency at Γ, without any longitudinal shift, was typically 1% from the measured one and at worst 35% (17 crystals), and the entropy, which lacks the spins' part, up to 22% too low (4)."}, "notes": ["The force constants are from frozen waves at 4 distinct wavevectors, on a superlattice that is at least 10 Å across.", "The LO–TO splitting is from Born charges and ε∞ found by perturbation theory with PBEsol+U, on the crystal as relaxed in PBEsol+U, with a U of 3.9 eV on Mn and 6.2 eV on Ni, so the longitudinal modes and the highest frequency are less sure than the rest.", "The optical frequencies at Γ are without the shift of the longitudinal modes.", "The sums over the modes are given whether or not the crystal survives to each temperature, and leave out anharmonicity, thermal expansion and the spins' part.", "The forces are those of its calculated ferrimagnetic order at 0 K.", "An instability between the calculated wavevectors could be missed, as could a weak one to a uniform strain.", "The Debye temperature is that of a Debye spectrum with the same mean frequency, and can lie far from the usual one, which rests on the sound waves.", "The dispersion's lines are in the reciprocal axes of the conventional cell, and run from Γ up to the wave that doubles the primitive cell. A point with * is interpolated, which is least sure for the lowest branches, and can make a real mode imaginary. At ζ = 0 the longitudinal modes have their shift for that direction.", "The remaining notes are on the crystal's structure and ground state.", "In our tests on five chlorides and bromides, the gap in r²SCAN with a U was up to 1.5 eV too narrow. We have tested no fluoride, whose gap may be several eV too narrow.", "r²SCAN+U can choose the wrong magnetic order, or give one to a crystal that really has none."], "structure": {"cell": {"a": 5.171, "c": 9.19}, "sites": [["Zn", "2c", "1/3", "2/3", 0.25], ["Ni", "2d", "2/3", "1/3", 0.25], ["Mn", "2b", 0, 0, 0], ["F", "12i", 0.003, 0.3434, 0.632]], "relaxed_in": "r²SCAN+U (U = 2.4 eV on Ni and 1.7 eV on Mn)", "starting_structure": "a calculated one from the Alexandria database"}, "values": {"has_imaginary_modes": false, "highest_frequency_cm-1": 494, "optical_frequencies_at_gamma_cm-1": [97, 97, 116, 120, 127, 127, 128, 149, 163, 163, 171, 171, 202, 202, 206, 208, 208, 221, 221, 237, 246, 246, 252, 252, 252, 260, 264, 277, 277, 279, 279, 316, 316, 340, 340, 343, 344, 359, 359, 360, 360, 379, 400, 400, 404, 414, 425, 425, 474, 477, 490], "highest_longitudinal_frequency_at_gamma_cm-1": 493, "frequencies_at_zone_boundary_cm-1": {"A": [57, 57, 57, 57, 82, 82, 128, 128, 153, 153, 153, 153, 182, 182, 182, 182, 192, 192, 214, 214, 214, 214, 241, 241, 253, 253, 253, 253, 267, 267, 278, 278, 278, 278, 326, 326, 326, 326, 348, 348, 358, 358, 358, 358, 409, 409, 415, 415, 415, 415, 475, 475, 494, 494], "M": [65, 86, 88, 98, 109, 113, 117, 118, 127, 137, 146, 152, 157, 159, 166, 180, 191, 192, 194, 198, 209, 213, 226, 238, 246, 251, 254, 271, 276, 278, 278, 280, 292, 298, 323, 338, 339, 340, 345, 350, 360, 365, 379, 379, 380, 395, 405, 415, 438, 446, 449, 461, 470, 482], "L": [83, 83, 91, 91, 103, 103, 125, 125, 133, 133, 144, 144, 158, 158, 164, 164, 188, 188, 197, 197, 222, 222, 231, 231, 259, 259, 262, 262, 268, 268, 281, 281, 290, 290, 332, 332, 334, 334, 350, 350, 361, 361, 382, 382, 392, 392, 406, 406, 445, 445, 457, 457, 471, 471]}, "dispersion_cm-1": {"(ζ, 0, 0)": {"ζ = 0": [0, 0, 0, 97, 97, 116, 120, 127, 127, 128, 149, 163, 164, 171, 171, 202, 206, 208, 208, 221, 221, 229, 237, 246, 246, 252, 252, 253, 260, 265, 277, 277, 279, 281, 316, 316, 340, 343, 343, 344, 359, 360, 360, 379, 400, 400, 404, 414, 423, 425, 474, 477, 490, 493], "ζ = 1/4*": [52, 59, 85, 94, 95, 105, 117, 121, 131, 143, 145, 157, 160, 170, 171, 176, 177, 201, 207, 209, 223, 228, 235, 238, 243, 247, 264, 264, 267, 268, 277, 282, 287, 292, 319, 320, 326, 342, 343, 354, 363, 365, 366, 379, 390, 402, 409, 415, 425, 433, 465, 472, 474, 489], "ζ = 1/2": [65, 86, 88, 98, 109, 113, 117, 118, 127, 137, 146, 152, 157, 159, 166, 180, 191, 192, 194, 198, 209, 213, 226, 238, 246, 251, 254, 271, 276, 278, 278, 280, 292, 298, 323, 338, 339, 340, 345, 350, 360, 365, 379, 379, 380, 395, 405, 415, 438, 446, 449, 461, 470, 482]}, "(ζ, ζ, 0)": {"ζ = 0": [0, 0, 0, 97, 97, 116, 120, 127, 127, 128, 149, 163, 164, 171, 171, 202, 206, 208, 208, 221, 221, 229, 237, 246, 246, 252, 252, 253, 260, 265, 277, 277, 279, 281, 316, 316, 340, 343, 343, 344, 359, 360, 360, 379, 400, 400, 404, 414, 423, 425, 474, 477, 490, 493], "ζ = 1/3*": [89, 89, 98, 99, 99, 100, 113, 113, 129, 129, 134, 154, 154, 173, 177, 177, 186, 186, 188, 188, 211, 211, 244, 251, 251, 253, 255, 260, 260, 263, 276, 292, 296, 296, 332, 332, 342, 342, 344, 349, 370, 370, 373, 381, 382, 382, 408, 408, 447, 447, 457, 457, 459, 480], "ζ = 1/2": [65, 86, 88, 98, 109, 113, 117, 118, 127, 137, 146, 152, 157, 159, 166, 180, 191, 192, 194, 198, 209, 213, 226, 238, 246, 251, 254, 271, 276, 278, 278, 280, 292, 298, 323, 338, 339, 340, 345, 350, 360, 365, 379, 379, 380, 395, 405, 415, 438, 446, 449, 461, 470, 482]}, "(0, 0, ζ)": {"ζ = 0": [0, 0, 0, 97, 97, 116, 127, 127, 128, 134, 163, 163, 171, 171, 174, 202, 202, 206, 208, 208, 221, 221, 237, 246, 246, 252, 252, 252, 262, 265, 277, 277, 279, 279, 316, 316, 340, 340, 344, 353, 359, 359, 360, 360, 400, 400, 404, 414, 425, 425, 474, 477, 490, 493], "ζ = 1/4*": [29, 29, 43, 83, 83, 109, 124, 133, 138, 138, 165, 165, 169, 169, 179, 198, 198, 204, 207, 207, 220, 220, 234, 249, 249, 253, 254, 254, 259, 268, 276, 276, 280, 280, 318, 318, 336, 336, 345, 352, 356, 356, 360, 360, 405, 406, 406, 413, 423, 423, 474, 476, 492, 494], "ζ = 1/2": [57, 57, 57, 57, 82, 82, 128, 128, 153, 153, 153, 153, 182, 182, 182, 182, 192, 192, 214, 214, 214, 214, 241, 241, 253, 253, 253, 253, 267, 267, 278, 278, 278, 278, 326, 326, 326, 326, 348, 348, 358, 358, 358, 358, 409, 409, 415, 415, 415, 415, 475, 475, 494, 494]}}, "density_of_states": {"bin_width_cm-1": 25, "percent_of_modes": [0, 0, 2, 5, 6, 7, 6, 8, 5, 6, 9, 7, 3, 7, 8, 4, 5, 3, 5, 2]}, "mean_frequency_cm-1": 264, "mean_frequency_by_element_cm-1": {"Zn": 192, "Ni": 237, "Mn": 194, "F": 292}, "debye_temperature_of_the_mean_frequency_K": 506, "widest_gap_cm-1": 14, "branch_groups": [{"branches": 34, "range_cm-1": [0, 302], "kinetic_energy_percent": {"F": 56, "Mn": 17, "Zn": 15, "Ni": 12}}, {"branches": 20, "range_cm-1": [316, 494], "kinetic_energy_percent": {"F": 85}}], "zero_point_energy_meV_per_atom": 49.1, "vibrational_free_energy_meV_per_atom": {"50 K": 49, "100 K": 47, "200 K": 36, "298 K": 15, "600 K": -87, "1000 K": -280}, "vibrational_entropy_J_per_K_mol_atoms": {"50 K": 1.4, "100 K": 5.9, "200 K": 15.8, "298 K": 23.8, "600 K": 39.9, "1000 K": 52.3}, "isochoric_heat_capacity_J_per_K_mol_atoms": {"50 K": 3.4, "100 K": 10.1, "200 K": 18.3, "298 K": 21.5, "600 K": 24.0, "1000 K": 24.6}, "isochoric_specific_heat_at_298_K_J_per_g_K": 0.659, "mean_on_site_force_constant_N_per_m": {"Zn": 184, "Ni": 245, "Mn": 143, "F": 110}, "rms_displacement_along_one_axis_at_298_K_Å": {"Zn": 0.089, "Ni": 0.082, "Mn": 0.084, "F": 0.103}, "rms_displacement_along_one_axis_at_0_K_Å": {"Zn": 0.043, "Ni": 0.041, "Mn": 0.044, "F": 0.062}, "rms_displacement_by_axis_at_298_K_Å": {"Zn": {"c": 0.102, "perpendicular to c": 0.081}, "Ni": {"c": 0.091, "perpendicular to c": 0.077}, "Mn": {"c": 0.081, "perpendicular to c": 0.086}, "F": {"c": 0.108, "perpendicular to c": 0.101}}}, "ground_state": {"method": "r²SCAN+U", "program": "dft", "energy_above_hull_meV_per_atom": 10, "magnetic_order": "ferrimagnetic"}, "notes_on_the_results": {"notes": ["The zone's boundary is listed only where a wave doubles the cell. The softest mode there has 40% of its kinetic energy on F, 24% on Zn, 20% on Ni and 16% on Mn, and moves the atoms mostly perpendicular to c."]}, "run_times": {"this_property": ["r²SCAN+U single point (18 atoms, 96 k-points, spin-polarised): 28 s on 4 vCPUs (Intel Xeon).", "r²SCAN+U single point, 47 runs (spin-polarised): from 12 s (18 atoms, 96 k-points) to 2.0 min (36 atoms, 48 k-points) on 16 vCPUs, summing to 39 min.", "PBEsol+U single point, 2 runs (18 atoms, spin-polarised): 10 s (48 k-points) and 23 s (196 k-points) on 4 vCPUs (Intel Xeon).", "PBEsol+U relaxation (18 atoms, 48 k-points, spin-polarised, 5 steps): 20 s on 4 vCPUs (Intel Xeon).", "PBEsol+U single point with band energies (18 atoms, 196 k-points, bands at 52 k-points, spin-polarised): 11 s on 16 vCPUs (Intel Xeon).", "PBEsol+U single point with band energies (18 atoms, 196 k-points, bands at 3 k-points, spin-polarised): 25 s on 4 vCPUs (Intel Xeon).", "PBEsol+U DFPT permittivity and Born charges with their ground state (18 atoms, 48 k-points, further k-points of its own for the field's response, spin-polarised): 15 s on 16 vCPUs (AMD EPYC).", "phonopy, phonon spectrum and thermal properties from given force constants (18 atoms): 7 s on 4 vCPUs (AMD EPYC).", "phonopy, phonon density of states from given force constants (18 atoms): 4 s on 4 vCPUs (AMD EPYC).", "phonopy, phonon dispersion from given force constants (18 atoms): 2 s on 4 vCPUs (AMD EPYC).", "Together these used 11 vCPU-hours."]}}